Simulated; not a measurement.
{"formula": "TiNb2Au", "space_group": "P4mm", "property": "Mössbauer parameters", "of": {"nucleus": "197Au"}, "method": {"name": "r²SCAN", "program": "dft", "known_error": "Those of linear gold(I) were 11 to 38% too small, and those of square-planar gold(III) up to 1.9 mm/s off, most of all where the measured one is near zero."}, "notes": ["Spin–orbit coupling is left out, which can move the gradients at and beside Au. In our tests it moved some heavy elements' by next to nothing, and Bi's in Bi₂Se₃ by over half.", "The line was fitted to shifts from −1.47 to +2.45 mm/s, so one outside that range may be further off."], "caution": "The crystal's structure or ground state is in some doubt; see the notes after the results.", "structure": {"cell": {"a": 3.343, "c": 6.248}, "sites": [["Ti", "1a", 0, 0, 0], ["Nb", "1a", 0, 0, 0.4779], ["Nb", "1b", 0.5, 0.5, 0.2427], ["Au", "1b", 0.5, 0.5, 0.751]], "relaxed_in": "r²SCAN", "starting_structure": "a calculated one from the Alexandria database"}, "values": {"sites": {"Au": {"isomer_shift_mm_per_s": null, "quadrupole_splitting_mm_per_s": -2.31, "Vzz_1e21_V_per_m2": -21.8, "asymmetry": 0, "Vzz_axis": "along c (towards a neighbouring Nb)"}}}, "ground_state": {"method": "r²SCAN", "program": "dft", "energy_above_hull_meV_per_atom": 67, "magnetic_order": "none"}, "notes_on_the_results": {"notes": ["The parameters are for atoms at rest. Velocities are for the γ ray of 77.3 keV. The splitting has the sign of eQVzz, for the ground level's tabulated quadrupole moment Q of +547 mb (Stone, IAEA, INDC(NDS)-0833, 2021).", "At Au the isomer shift comes out as +5.38 mm/s.", "By Löwdin's projections in the DFT code, Au's d orbitals hold 9.53 electrons, and dxy + dx²−y² − (dxz + dyz)/2 − dz² is +0.05, with z along the axis of Vzz. These counts move charge from anions to cations, so they compare only between sites with like neighbours, and to about 0.03 electron. A positive imbalance makes Vzz more positive, but uneven p orbitals, which aren't counted, often outweigh it.", "The isomer shift is against a source in Pt, from the density at the nucleus by a straight line that is fitted to the measured shifts of 12 sites. It misses those by nearly a fifth of their range, so the shift isn't given as a value.", "The remaining notes are on the crystal's structure and ground state.", "Another structure of this formula, one from our own calculations in space group Ama2, lies 67 meV per atom below the crystal."]}, "run_times": {"this_property": ["r²SCAN single point with electric field gradients (4 atoms, 14,400 k-points): 2.3 min on 4 vCPUs (Intel Xeon).", "r²SCAN single point with electric field gradients on a coarser k-mesh as a check (4 atoms, 5,776 k-points): 77 s on 4 vCPUs (Intel Xeon).", "r²SCAN single point (4 atoms, 3,072 k-points): 31 s on 4 vCPUs (AMD EPYC).", "Together these used 16 vCPU-minutes."]}}